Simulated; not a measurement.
{"formula": "TiNi3", "space_group": "P6_3/mmc", "property": "relaxed structure and ground state", "method": {"name": "MS2", "program": "VASP 6.6.1", "in_general": "The crystal is relaxed with density functional theory in VASP, a plane-wave PAW code, using MS2, a meta-GGA functional, with spin. DFT starts from a learned potential's guess (PET-MAD or PET-OMat) where that lies near the starting structure, and from the starting structure too where the guess goes far. A few collinear magnetic orders are tried wherever a moment survives, and the relaxation keeps the starting symmetry unless such an order lowers it. All this is at 0 K, for perfectly ordered crystals, without zero-point energy, spin–orbit coupling, a Hubbard U or long-range dispersion forces. VASP gives the energies, forces and stresses, and our own optimiser moves the atoms and the cell, with the stress corrected for the finite cutoff. In our tests, runs on one structure settled in states up to 0.17 eV per atom apart, and volumes were up to 8% too small."}, "structure": {"cell": {"a": 5.043, "c": 8.219}, "sites": [["Ti", "2a", 0, 0, 0], ["Ti", "2c", "1/3", "2/3", 0.25], ["Ni", "6g", 0.5, 0, 0], ["Ni", "6h", 0.8276, 0.6552, 0.25]], "relaxed_in": "MS2", "starting_structure": "a measured one from the Crystallography Open Database", "before_relaxation": {"space_group": "P6_3/mmc", "cell": {"a": 5.096, "c": 8.304}, "sites": [["Ti", "2a", 0, 0, 0], ["Ti", "2c", "1/3", "2/3", 0.25], ["Ni", "6g", 0.5, 0, 0], ["Ni", "6h", 0.8334, 0.6668, 0.25]]}}, "values": {"volume_Å3_per_atom": 11.31, "density_g_per_cm3": 8.22, "formation_energy_eV_per_atom": -0.454, "band_gap_eV": 0.0, "magnetic_order": "none"}, "measured": ["Measured at an unlisted temperature: a = 5.096 Å and c = 8.304 Å (Zeitschrift für Kristallographie 101, 78, 1939; COD 1010452). Cells that old were often given in kX units, and so may be 0.2% too short. The relaxed volume is 3.1% smaller. In the measured cell, the relaxed fractional coordinates put every atom within 0.06 Å of its measured place."], "notes_on_the_results": {"notes": ["Relaxed TiNi₃: space group P6_3/mmc, 16 atoms in the primitive cell, 11.31 Å³ per atom, 8.22 g/cm³", "Neighbours: Ti1 has 12 Ni (6 at 2.52 and 6 at 2.55 Å) [cuboctahedron]. Ti2 has 12 Ni at 2.52 Å [anticuboctahedron]. Ni1 has 8 Ni (4 at 2.50 and 4 at 2.52 Å) and 4 Ti at 2.52 Å [cuboctahedron]. Ni2 has 8 Ni (2 at 2.43, 4 at 2.50 and 2 at 2.61 Å) and 4 Ti (2 at 2.52 and 2 at 2.55 Å) [anticuboctahedron]. The shortest Ti–Ti distance is 3.56 Å.", "Formation energy: −0.454 eV per atom, from hcp Ti (space group P6_3/mmc) and ferromagnetic fcc Ni (space group Fm-3m).", "Magnetism: no moments. No lower state came from starting with parallel spins.", "Band gap (MS2): none, as the valence and conduction bands overlap, by at least 0.52 eV. The density of states at the Fermi level, averaged over about 0.1 eV, is 0.15 per eV per atom."]}, "run_times": {"this_calculation": ["VASP, MS2 single point, 4 runs (16 atoms, light settings): from 9.5 min (48 k-points, spin-polarised) to 41 min (196 k-points, spin-polarised) on 4 vCPUs, summing to 1.7 h.", "VASP, MS2 single point (16 atoms, 320 k-points): 15 min on 16 vCPUs (AMD EPYC).", "The learned potential PET-OMat, finite-difference Hessian to precondition DFT's relaxation (16 atoms): 10 s on 4 vCPUs (Intel Xeon).", "VASP, MS2 relaxation (16 atoms, 144 k-points, 3 steps): 25 min on 16 vCPUs (AMD EPYC).", "VASP, MS2 single point with band energies (16 atoms, 320 k-points, bands at 315 k-points): 54 min on 16 vCPUs (AMD EPYC).", "Together these used 32 vCPU-hours."]}}